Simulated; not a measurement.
{"formula": "Ca2IrCuGa", "space_group": "Imm2", "property": "Mössbauer parameters", "of": {"nucleus": "193Ir"}, "method": {"name": "r²SCAN", "program": "dft", "known_error": "These runs use's own PAW data, which differ from the ground state's."}, "notes": ["Spin–orbit coupling is left out, which can move the gradients at and beside Ir. In our tests it moved some heavy elements' by next to nothing, and Bi's in Bi₂Se₃ by over half."], "structure": {"cell": {"a": 4.197, "b": 9.019, "c": 5.404}, "sites": [["Ca", "4d", 0, 0.3053, 0], ["Ir", "2a", 0, 0, 0.2544], ["Cu", "2a", 0, 0, 0.7426], ["Ga", "2b", 0, 0.5, 0.5118]], "relaxed_in": "r²SCAN", "starting_structure": "a calculated one from the Open Quantum Materials Database"}, "values": {"sites": {"Ir": {"isomer_shift_mm_per_s": 1.01, "quadrupole_splitting_mm_per_s": -3.85, "Vzz_1e21_V_per_m2": -22.9, "asymmetry": 0.75, "Vzz_axis": "along c (towards a neighbouring Cu)"}}}, "ground_state": {"method": "r²SCAN", "program": "dft", "energy_above_hull_meV_per_atom": 0, "magnetic_order": "none"}, "notes_on_the_results": {"notes": ["The parameters are for atoms at rest. Velocities are for the γ ray of 73 keV. The splitting has the sign of eQVzz, for the ground level's tabulated quadrupole moment Q of +751 mb (Stone, IAEA, INDC(NDS)-0833, 2021).", "By Löwdin's projections in the DFT code, Ir's d orbitals hold 8.27 electrons, and dxy + dx²−y² − (dxz + dyz)/2 − dz² is +0.07, with z along the axis of Vzz. These counts move charge from anions to cations, so they compare only between sites with like neighbours, and to about 0.03 electron. A positive imbalance makes Vzz more positive, but uneven p orbitals, which aren't counted, often outweigh it.", "The isomer shift is against Ir metal, from the density at the nucleus by a straight line that is fitted to the measured shifts of 7 sites. So few sites make the known error itself unsure, and five of them are complex ions, which we calculated in salts of our own choice."]}, "run_times": {"this_property": ["r²SCAN single point with electric field gradients (5 atoms, 3,645 k-points): 60 s on 4 vCPUs (Intel Xeon).", "r²SCAN single point with electric field gradients on a coarser k-mesh as a check (5 atoms, 1,920 k-points): 72 s on 4 vCPUs (Intel Xeon).", "r²SCAN single point (5 atoms, 864 k-points): 35 s on 4 vCPUs (AMD EPYC).", "Together these used 11 vCPU-minutes."]}}